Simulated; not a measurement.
{"formula": "CsTl2CuBr5", "space_group": "I4/mcm", "property": "magnetic ground state among collinear orders", "method": {"name": "r²SCAN+rVV10", "program": "dft", "known_error": "On oxides and halides that come out as metals without a U in our tests, it told rightly whether a magnet has a net moment or is an antiferromagnet in 25 of 44, and gave moments to 32 of 38 that have no magnetic order. Its competing phases and elements may have used any of our builds. Put on one zero, their energies agreed within 0.13 meV per atom in nine of ten, but about one magnetic run in fifty ended in another state."}, "notes": ["The moments are spins alone, and a site's is that within a sphere whose radius is about 0.4 of its atom's shortest bond.", "A label such as Br2 counts that element's sites, in the structure's order.", "The values with spin–orbit coupling rest on a further run, with no atom moved and the spins started along c. All the others leave it out.", "r²SCAN binds monovalent Cu in halides too weakly against divalent Cu and the metal, by 0.3 to 0.5 eV for each Cu atom in our tests against measurement. So it makes the real CuCl, CuBr and CuI unstable, and halides with less Cu too stable.", "Without a U, r²SCAN+rVV10 can turn an insulating oxide or halide with moments into a metal.", "r²SCAN+rVV10 can give a metal moments that are too large, or that the real one lacks, and can choose the wrong order."], "caution": "Some of these results are doubtful; see the notes after them.", "values": {"magnetic_order": "antiferromagnetic", "kind_of_order_is_decided_in_this_method": false, "net_moment_μB_per_formula_unit": 0.0, "site_moments_μB": {"Tl": [0.04, -0.04], "Cu": [0.37, -0.37], "Br2": [0.06, -0.06]}, "with_spin_orbit": {"sizes_of_spin_moments_μB": {"Cu": 0.35}}, "without_it_on_the_same_k_points": {"sizes_of_spin_moments_μB": {"Cu": 0.37}}, "list_of_orders": [{"order": "parallel spins", "energy_meV_per_magnetic_atom": 0}, {"order": "the ground state's order (spins opposed in half of the Cu–Cu pairs at 6.19 Å and none at 7.43 Å)", "energy_meV_per_magnetic_atom": 1.7}, {"order": "spins opposed in all of the Cu–Cu pairs at 6.19 Å and none at 7.43 Å", "energy_meV_per_magnetic_atom": 5.4}, {"order": "spins opposed in half of the Cu–Cu pairs at 6.19 Å and half at 7.43 Å", "energy_meV_per_magnetic_atom": 10.2}]}, "structure": {"cell": {"a": 8.754, "c": 14.857}, "sites": [["Cs", "4a", 0, 0, 0.25], ["Tl", "8h", 0.1628, 0.6628, 0], ["Cu", "4b", 0, 0.5, 0.25], ["Br", "4c", 0, 0, 0], ["Br", "16l", 0.1462, 0.6462, 0.3551]], "relaxed_in": "r²SCAN+rVV10", "starting_structure": "a calculated one from the Alexandria database"}, "ground_state": {"method": "r²SCAN+rVV10", "program": "dft", "energy_above_hull_meV_per_atom": 21}, "notes_on_the_results": {"notes": ["By their coarse meshes of k-points, the list's energies can be several meV off.", "The magnetic order is undecided, since the lowest states are too close to rank with confidence. One of them has a net moment of 1.0 μB per formula unit, and the values are for another. Spins are opposed in half of the Cu–Cu pairs at 6.19 Å and in none at 7.43 Å. The spins form alternating (110) layers, 6.2 Å apart.", "This is the lowest state found from 11 collinear starts. The list's distances and energies, per Cu, are from rougher runs with fewer k-points, on the structure relaxed from parallel spins. With the two compared states relaxed and with the full k-points, this state lies 0.8 meV per Cu below parallel spins. The list leaves out further states, from +10.2 up."]}}